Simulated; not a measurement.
{"formula": "SrAl2Si2O8", "space_group": "P2_1/c", "property": "relaxed structure and formation energy", "method": {"name": "r²SCAN", "program": "dft", "known_error": "On oxides and halides in our tests, it missed measured formation enthalpies by 0.07 eV per atom and volumes by 1% on average. Its competing phases and elements may have used any of our builds. Put on one zero, their energies agreed within 0.13 meV per atom in nine of ten, but about one magnetic run in fifty ended in another state."}, "notes": ["A learned potential took the relaxation's first steps, and DFT finished it. No distortion of lower symmetry was looked for, except any that an order of spins or orbitals brings, so the crystal may be unstable against one.", "The hull is built from a list of measured and predicted phases of these elements, in the same method. Most of those were relaxed by a learned potential and then loosely by DFT, which in a few left the potential's cell as it was.", "A label such as Al1 counts that element's sites, in the structure's order.", "The formation energy is relative to fcc Sr (ferromagnetic in r²SCAN, unlike the real metal; the moments lower that metal by about 8 meV per Sr atom), fcc Al, diamond Si and O₂ molecules.", "The gap in r²SCAN is typically 20 to 30% too narrow, by our tests."], "structure": {"cell": {"a": 8.347, "b": 9.39, "c": 8.904, "beta": 90.3}, "sites": [["Sr", "4e", 0.2495, 0.0882, 0.1098], ["Al", "4e", 0.0704, 0.6937, 0.0552], ["Al", "4e", 0.4313, 0.075, 0.7317], ["Si", "4e", 0.0607, 0.08, 0.7401], ["Si", "4e", 0.4438, 0.6998, 0.0607], ["O", "4e", 0.0065, 0.0745, 0.3104], ["O", "4e", 0.0565, 0.6309, 0.6241], ["O", "4e", 0.0594, 0.1905, 0.6004], ["O", "4e", 0.2402, 0.0755, 0.8127], ["O", "4e", 0.2662, 0.653, 0.0106], ["O", "4e", 0.4314, 0.1906, 0.5787], ["O", "4e", 0.446, 0.6353, 0.6203], ["O", "4e", 0.4897, 0.0928, 0.3077]], "relaxed_in": "r²SCAN", "before_relaxation": {"source": "a calculated one from the Open Quantum Materials Database", "space_group": "P2_1/c", "cell": {"a": 8.304, "b": 9.353, "c": 8.841, "beta": 90.35}, "sites": [["Sr", "4e", 0.2487, 0.0883, 0.1124], ["Al", "4e", 0.0705, 0.6929, 0.0528], ["Al", "4e", 0.4315, 0.0737, 0.7346], ["Si", "4e", 0.0602, 0.079, 0.7429], ["Si", "4e", 0.4436, 0.6995, 0.0585], ["O", "4e", 0.0098, 0.0755, 0.3106], ["O", "4e", 0.0597, 0.6299, 0.6206], ["O", "4e", 0.0627, 0.1916, 0.6026], ["O", "4e", 0.2404, 0.0712, 0.8189], ["O", "4e", 0.2662, 0.6477, 0.0056], ["O", "4e", 0.4279, 0.1903, 0.5805], ["O", "4e", 0.4421, 0.6337, 0.6171], ["O", "4e", 0.4874, 0.0945, 0.3062]]}}, "values": {"formation_energy_eV_per_atom": -3.268, "energy_above_hull_meV_per_atom": 0, "cohesive_energy_eV_per_atom": 6.43, "band_gap_eV": 5.57, "gap_is_direct": true, "least_direct_gap_eV": 5.57, "density_g_per_cm3": 3.1, "volume_Å3_per_atom": 13.42, "magnetic_order": "none", "dimensions_of_bonding": 3, "is_polar": false, "nearest_neighbours_Å": {"Si–O": 1.61, "Al–O": 1.73, "Sr–O": 2.59}, "neighbours": {"Sr": "7 O at 2.59 to 2.71 Å [2 more O at 3.30 to 3.31 Å]", "Al1 and Al2": "4 O at 1.73 to 1.76 Å [AlO₄ tetrahedron, angles 103 to 116°]", "Si1 and Si2": "4 O at 1.61 to 1.64 Å [SiO₄ tetrahedron, angles 105 to 114°]", "O1, O2, O3, O4, O6, O7 and O8": "1 Si at 1.62 to 1.64 Å, 1 Al at 1.74 to 1.76 Å (Si–O–Al 124 to 132°) and 1 Sr at 2.59 to 2.71 Å", "O5": "1 Si at 1.61 Å and 1 Al at 1.73 Å (Si–O–Al 138°)"}, "shortest_distances_of_other_pairs_Å": {"Al–Si": 2.99, "Sr–Si": 3.32, "Sr–Al": 3.38, "Al–Al": 3.95}, "lowest_mixture_of_other_formulas": [{"formula": "Al2SiO5", "space_group": "P-1", "share_of_atoms": 0.615, "formation_energy_eV_per_atom": -3.207, "structure_is_from": "the Materials Project"}, {"formula": "SrSiO3", "space_group": "C2/c", "share_of_atoms": 0.385, "formation_energy_eV_per_atom": -3.271, "structure_is_from": "the Materials Project"}], "energy_above_that_mixture_meV_per_atom": -37}, "measured": ["Measured on SrAl2Si2O8 (triclinic, P-1): density 3.12 g/cm³.", "Measured on SrAl2Si2O8 (phase not stated): density 3.12 g/cm³."], "notes_on_the_results": {"notes": ["Through its 7 O, Sr shares edges with 1 Al and 1 Si, and corners with 5 Al and 5 Si. Through its 4 O, Al1 shares corners with 3 Sr and 4 Si. Through its 4 O, Al2 shares an edge with 1 Sr, and corners with 2 Sr and 4 Si. Through its 4 O, Si1 shares an edge with 1 Sr, and corners with 2 Sr and 4 Al. Through its 4 O, Si2 shares corners with 3 Sr and 4 Al.", "Another structure of this formula, one from the Materials Project in space group C2/c, lies 8 meV per atom above the crystal.", "The relaxed crystal is itself among the listed phases, one from OQMD.", "No moments survive from a start with parallel spins.", "The band gap is direct, at Γ."]}, "run_times": {"relaxation_and_ground_state": ["The learned potential PET-MAD, first guess at the structure, which DFT may not use (52 atoms): 15 s on 4 vCPUs (Intel Xeon).", "r²SCAN single point, 2 runs (52 atoms): 17 s (54 k-points) and 18 s (16 k-points, spin-polarised) on 16 vCPUs (AMD EPYC).", "r²SCAN relaxation (52 atoms, 16 k-points, 5 steps): 18 s on 16 vCPUs (AMD EPYC).", "r²SCAN single point with band energies, 2 runs (52 atoms, 16 k-points): 16 s (bands at 21 k-points) and 35 s (bands at 68 k-points) on 16 vCPUs (AMD EPYC).", "Together these used 29 vCPU-minutes."]}}